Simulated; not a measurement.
{"formula": "K3CaHP2O8", "space_group": "C2/m", "property": "band gap under pressure", "method": {"name": "r²SCAN, from cells of slightly less and more volume with the shape and atoms relaxed, at 0 K", "program": "dft", "known_error": "In our tests of r²SCAN on nine mostly stiff crystals without moments, the gap's dE/d ln V was on average 1.0 eV from the measured one and its dE/dP 7 meV per GPa, though a soft crystal's error per GPa can be many times that."}, "notes": ["The remaining notes are on the crystal's structure and ground state.", "The gap in r²SCAN is typically 20 to 30% too narrow, by our tests."], "values": {"gap_slope_with_pressure_meV_per_GPa": 111, "gap_slope_with_log_volume_eV": -6.29, "least_direct_gap_slope_with_log_volume_eV": -6.29, "hydrostatic_bulk_modulus_GPa": 56.8}, "structure": {"cell": {"a": 9.881, "b": 5.725, "c": 7.398, "beta": 94.57}, "sites": [["K", "2a", 0, 0, 0], ["K", "4i", 0.331, 0, 0.3125], ["Ca", "2c", 0, 0, 0.5], ["H", "2b", 0, 0.5, 0], ["P", "4i", 0.3396, 0, 0.7529], ["O", "4i", 0.1847, 0, 0.7204], ["O", "4i", 0.3789, 0, 0.9627], ["O", "8j", 0.099, 0.2801, 0.3281]], "relaxed_in": "r²SCAN", "starting_structure": "a calculated one from the Materials Project"}, "ground_state": {"method": "r²SCAN", "program": "dft", "energy_above_hull_meV_per_atom": 0, "band_gap_eV": 5.85, "magnetic_order": "none"}, "notes_on_the_results": {"notes": ["With 2% less and more volume (steps of 0.02 in ln V), and the shape and atoms relaxed, the pressure changes by +1.20 and −1.08 GPa, which is a bulk modulus of 56.8 GPa. Each 1% of volume changes a by 0.31%, b by 0.29% and c by 0.41%, and the angles too.", "The r²SCAN gap changes by +126 meV when squeezed and by −126 meV when stretched, so dE/d ln V is −6.29 eV and dE/dP is 110.6 meV per GPa.", "The gap stays direct, so the least direct gap has nearly the same slope."]}, "run_times": {"this_property": ["r²SCAN relaxation in a fixed cell, 7 runs (15 atoms, 192 k-points): from 9 s (2 steps) to 38 s (5 steps) on 16 vCPUs (AMD EPYC), summing to 2.2 min.", "r²SCAN single point with band energies, 3 runs (15 atoms, 48 k-points, bands at 49 k-points): 20 s each on 4 vCPUs (AMD EPYC), summing to 60 s.", "Together these used 40 vCPU-minutes."]}}